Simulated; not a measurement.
{"formula": "Sr8InGa2", "space_group": "Imm2", "property": "magnetic ground state among collinear orders", "method": {"name": "r²SCAN", "program": "dft", "known_error": "On metals with no moment on V to Ni or in an f shell in our tests, it told rightly whether a magnet has a net moment or is an antiferromagnet in 4 of 7, gave moments to 7 of 18 that have no magnetic order, and made weak magnets' moments several times too large. Its competing phases and elements may have used any of our builds. Put on one zero, their energies agreed within 0.13 meV per atom in nine of ten, but about one magnetic run in fifty ended in another state."}, "notes": ["The moments are spins alone, and a site's is that within a sphere whose radius is about 0.4 of its atom's shortest bond.", "A label such as Sr1 counts that element's sites, in the structure's order.", "The polarisation is averaged over about 0.1 eV."], "caution": "Some of these results are doubtful; see the notes after them.", "values": {"magnetic_order": "ferromagnetic", "kind_of_order_is_decided_in_this_method": false, "net_moment_μB_per_formula_unit": 0.99, "magnetisation_T": 0.027, "site_moments_μB": {"Sr1": 0.04, "Sr3": 0.04, "Sr4": 0.04, "Sr5": 0.04, "Ga": -0.13}, "spin_polarisation_at_fermi_level_percent": 96, "list_of_orders": [{"order": "parallel spins", "energy_meV_per_magnetic_atom": 0}, {"order": "no moments", "energy_meV_per_magnetic_atom": 42}]}, "structure": {"cell": {"a": 5.759, "b": 18.882, "c": 7.941}, "sites": [["Sr", "2a", 0, 0, 0], ["Sr", "2b", 0, 0.5, 0.1985], ["Sr", "4d", 0, 0.1561, 0.6319], ["Sr", "4d", 0, 0.2119, 0.0921], ["Sr", "4d", 0, 0.3983, 0.7741], ["In", "2a", 0, 0, 0.4168], ["Ga", "4d", 0, 0.342, 0.3838]], "relaxed_in": "r²SCAN", "starting_structure": "a calculated one from the Alexandria database"}, "ground_state": {"method": "r²SCAN", "program": "dft", "energy_above_hull_meV_per_atom": 20}, "notes_on_the_results": {"notes": ["A rougher run with slight opposed spins ended close enough in energy to parallel spins that those may not be the lowest, so the kind of order isn't decided.", "By their coarse meshes of k-points, the list's energies can be several meV off.", "DFT often gives a metal weak moments that the real one lacks, so this one's may not be real.", "This is the lowest state found from seven collinear starts. The list's distances and energies, per Ga, are from rougher runs with fewer k-points, on the structure relaxed from parallel spins. With the two compared states relaxed and with the full k-points, the best other state lies 45 meV per Ga higher. Most of the moment lies outside the spheres of the atoms that count as magnetic, so these energies aren't couplings between those atoms' spins. One rougher run, whose opposed spins are slight within the atomic spheres, ended 4.4 meV per Ga above parallel spins, and isn't counted among the other states. So parallel spins may lead by less or not at all.", "The minority spin has a gap of 0.16 eV, with the Fermi level within 0.05 eV of its upper edge."]}}